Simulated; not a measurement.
{"material": "Pm-3m CuAu₃(110) on P4/mmm MnIr(110)", "family": "joints between two conductors", "design": {"substrate": "MnIr", "film": "CuAu3", "fit": 1}, "method": "One abrupt interface between two stoichiometric slabs in vacuum, at 0 K, with the film strained to the substrate. Indices are on the axes of each space group's standard setting. Each crystal was relaxed beforehand in r²SCAN+rVV10 in VASP. The learned potential PET-MAD ranked its faces and endings, and with D3 chose the arrangement, and but for magnetic metals and some other magnets set the film's thinning and inner displacements and each slab's far face, which DFT holds as they are. r²SCAN+rVV10 in our DFT code (PAW, 480 eV, dipole correction) relaxed up to 6 Å on each side of the interface, and the same atoms of each slab alone, for up to three pairs of endings. The values are those of the pair with the highest work of separation less the cost of its two cuts, which is the potential's less what the bare slabs gain in DFT.", "check_against_measurements": {"summary": "The works were compared with published values for 30 pairs. The 6 pairs of solid elements, whose values rest on estimated surface energies, were 0.27 J/m² off (root mean square), but the 24 of a metal on a carbide, nitride or boride, mostly measured as liquid drops and then raised by 28% (the median by which the solid metals' calculated surface energies exceed their liquids' measured surface tensions), were 1.3 J/m² too high on average, and their differences hardly beat predicting none (1.15 against 1.26 J/m²). The work functions of 41 faces, nearly all of elements, were 0.31 eV off, and 0.11 eV too low on average. Works between other compounds, and the distance, are unchecked. About a fifth of the library was added after this comparison: most of its magnets, ordered alloys and semimetals, every crystal of over 24 atoms, and those with Pr, Nd or a noble gas.", "properties": {"work of separation": {"bar": "missed, with an error in a change of 1.18 J/m², against a bar of 0.45 and 1.44 for predicting no change", "least_change_taken_as_resolved": "1.45 J/m²"}, "contact potential": {"bar": "missed, with an error in a change of 0.41 eV, against a bar of 0.30 and 0.82 for predicting no change", "least_change_taken_as_resolved": "0.45 eV"}}}, "warnings": ["r²SCAN often makes a magnetic metal's moments too large, as it may MnIr's.", "Nothing tests how far the two crystals would react in time, or whether this interface could be grown. Other faces, endings or oxygen contents can give very different values."], "caution": "Some of these results are doubtful; see the notes after them.", "substrate": {"formula": "MnIr", "space_group": "P4/mmm", "lattice_lengths_A": [2.728, 2.728, 3.598], "face": "(110)", "cells_in_the_ending": 1, "outer_planes_before_relaxing": "MnIr, MnIr at 1.9 Å", "on_the_relaxed_bare_face": "each element's outermost atom lies at a depth of 0.0 Å for Mn and 0.1 Å for Ir", "bare_work_function_eV": 4.87}, "film": {"formula": "CuAu3", "space_group": "Pm-3m", "lattice_lengths_A": [3.999, 3.999, 3.999], "face": "(110)", "cells_in_the_ending": 1, "outer_planes_before_relaxing": "CuAu, Au₂ at 1.4 Å, CuAu at 2.8 Å", "on_the_relaxed_bare_face": "each element's outermost atom lies at a depth of 0.0 Å for Au and 0.2 Å for Cu", "note": "The lattice lengths are the unstrained crystal's, and the bare levels the strained film's.", "bare_work_function_eV": 4.76}, "fit": "2 cells of CuAu₃(110) on 3 of MnIr(110), with [001] along [1-10], in 41.7 Å² and 76 atoms; the film is strained by −3.5% and −4.6% in the plane and +6.4% along its normal", "values": {"work_of_separation_J_per_m2": 3.68, "shortest_distance_across_A": 2.54, "contact_potential_eV": -0.11}, "standard_errors": {}, "definitions": {"work_of_separation_J_per_m2": "The energy to part the interface into two relaxed slabs, with the film still strained.", "shortest_distance_across_A": "The shortest distance between an atom of the substrate and one of the film.", "contact_potential_eV": "The film's work function less the substrate's, on the bare faces that join."}, "search": ["the learned potential PET-MAD, with D3's dispersion, relaxed 30 placings of 3 pairs of endings, and has a work of separation of 4.08 J/m² for this one", "MnIr ends, before relaxing and in one cell of its face, in MnIr, MnIr at 1.9 Å", "CuAu₃ ends, before relaxing and in one cell of its face, in CuAu, Au₂ at 1.4 Å, CuAu at 2.8 Å", "MnIr's (110) is (100) on the fcc-like axes that are often used for it", "the potential has no spin, and was given V in place of Mn", "in the search, magnetic MnIr kept its bulk's structure throughout"], "other_endings": ["in the same DFT with CuAu₃ ending in Au, CuAu at 1.4 Å, Au₂ at 2.8 Å (the cut goes through a plane of Au₂, and leaves it partly filled, with Au), which ranks 0.13 J/m² behind: contact potential +0.29 eV and work of separation 3.64 J/m², with a bare work function of 5.16 eV for CuAu₃ and Au–Mn nearest across (its joined cell's furthest atom, of Au, moved 2.50 Å; less sure, for a rearranged joined cell and a rearranged bare slab)", "in the same DFT with CuAu₃ ending in Au₂, CuAu at 1.4 Å, Au₂ at 2.8 Å, which ranks 0.30 J/m² behind: contact potential +0.27 eV and work of separation 3.39 J/m², with a bare work function of 5.14 eV for CuAu₃ and Au–Mn nearest across (its joined cell's furthest atom, of Au, moved 1.98 Å; less sure, for a rearranged joined cell)"], "bonding": "shortest distance across 2.54 Å (Cu–Mn, the film's atom first); contacts within 1.17 times their covalent radii and 0.7 Å of both atoms' shortest: Cu–Mn 9.6 per nm² at 2.54–2.66 Å, Cu–Ir 9.6 per nm² at 2.57–2.63 Å, Au–Mn 14.4 per nm² at 2.62–3.06 Å, Au–Ir 16.8 per nm² at 2.78–3.21 Å", "magnetism": ["bulk MnIr is antiferromagnetic, with 3.4 µB on Mn, which came lowest from 6 collinear starts in VASP's r²SCAN before it was relaxed, by 252 meV for each magnetic atom; longer and non-collinear orders weren't tried, and the real crystal's may differ", "in our DFT code's spheres, which differ from VASP's, its magnetic atoms nearest the interface have 3.6 to 3.7 µB on Mn, against 3.9 µB on Mn at the bare face; inside the slab they have 3.3 to 3.4 µB on Mn", "MnIr's cells are counted as magnetic ones, and its slab's moments needn't cancel", "with spins started as in the bulk, the joined cell has 1.3 µB, and its parts 0.3"], "moments_of_the_structures_atoms_bohr_magnetons": [0.09, -3.85, 3.51, 0.13, 0.02, -3.34, 3.38, -0.02, -0.06, -3.38, 3.71, 0.07, 0.08, -3.85, 3.51, 0.12, 0.02, -3.35, 3.38, -0.04, -0.09, -3.37, 3.62, 0.09, 0.08, -3.85, 3.51, 0.12, 0.03, -3.35, 3.37, 0.0, -0.07, -3.39, 3.73, 0.08, 0.0, 0.0, -0.0, 0.0, 0.0, -0.0, 0.0, 0.0, -0.0, -0.0, 0.0, 0.0, -0.0, -0.0, 0.0, 0.0, 0.01, 0.01, 0.06, 0.04, 0.0, 0.0, 0.0, 0.0, -0.0, 0.0, 0.0, 0.0, -0.0, -0.0, -0.0, -0.0, -0.0, -0.0, 0.0, 0.0, 0.01, 0.04, 0.04, 0.04], "structure": {"cell_A": [[0.0, 3.858, 0.0], [-10.795, 0.0, 0.0], [0.0, 0.0, 38.4]], "symbols": "Ir Mn Mn Ir Ir Mn Mn Ir Ir Mn Mn Ir Ir Mn Mn Ir Ir Mn Mn Ir Ir Mn Mn Ir Ir Mn Mn Ir Ir Mn Mn Ir Ir Mn Mn Ir Au Au Cu Au Au Au Cu Au Au Au Cu Au Au Au Cu Au Au Au Cu Au Au Au Cu Au Au Au Cu Au Au Au Cu Au Au Au Cu Au Au Au Cu Au", "substrate_atoms": 36, "positions_from_the_learned_potential_A": [[-5.4, 0.0, 6.59], [-7.2, 1.93, 6.59], [-7.2, 0.0, 8.52], [-5.4, 1.93, 8.52], [-5.4, 0.0, 10.45], [-7.2, 1.93, 10.45], [-7.2, 0.0, 12.38], [-5.4, 1.93, 12.38], [-5.4, 0.0, 14.31], [-7.2, 1.93, 14.31], [-7.2, 0.0, 16.24], [-5.4, 1.93, 16.24], [-1.8, 0.0, 6.59], [-3.6, 1.93, 6.59], [-3.6, 0.0, 8.52], [-1.8, 1.93, 8.52], [-1.8, 0.0, 10.45], [-3.6, 1.93, 10.45], [-3.6, 0.0, 12.38], [-1.8, 1.93, 12.38], [-1.8, 0.0, 14.31], [-3.6, 1.93, 14.31], [-3.6, 0.0, 16.24], [-1.8, 1.93, 16.24], [-9.0, 0.0, 6.59], [0.0, 1.93, 6.59], [0.0, 0.0, 8.52], [-9.0, 1.93, 8.52], [-9.0, 0.0, 10.45], [0.0, 1.93, 10.45], [0.0, 0.0, 12.38], [-9.0, 1.93, 12.38], [-9.0, 0.0, 14.31], [0.0, 1.93, 14.31], [0.0, 0.0, 16.24], [-9.0, 1.93, 16.24], [-3.07, 1.94, 31.8], [-5.83, 1.94, 31.81], [-7.16, 0.01, 30.42], [-4.46, 0.01, 30.35], [-5.81, 1.94, 28.8], [-3.12, 1.93, 28.8], [-4.47, 0.01, 27.3], [-7.16, 0.01, 27.31], [-3.11, 1.94, 25.8], [-5.81, 1.94, 25.8], [-7.16, 0.01, 24.29], [-4.46, 0.01, 24.29], [-5.78, 1.94, 22.89], [-3.07, 1.93, 22.62], [-4.28, 0.01, 21.23], [-7.17, 0.0, 21.4], [-3.13, 1.93, 19.2], [-5.69, 1.93, 20.13], [-7.17, 1.94, 18.06], [-5.25, 0.0, 18.24], [-8.47, 1.94, 31.8], [-0.43, 1.94, 31.81], [-1.76, 0.01, 30.42], [-9.86, 0.01, 30.35], [-0.41, 1.94, 28.8], [-8.52, 1.93, 28.8], [-9.86, 0.01, 27.3], [-1.76, 0.01, 27.31], [-8.51, 1.94, 25.8], [-0.42, 1.94, 25.8], [-1.76, 0.01, 24.29], [-9.86, 0.01, 24.29], [-0.45, 1.94, 22.6], [-8.5, 1.93, 22.92], [-9.93, 0.0, 21.4], [-1.68, 0.01, 20.78], [-8.75, 1.93, 20.15], [-0.26, 1.93, 18.61], [-1.88, 0.0, 18.05], [-9.0, 0.0, 18.24]], "relaxed_positions_A": [[-5.4, 0.0, 6.59], [-7.2, 1.93, 6.59], [-7.2, 0.0, 8.52], [-5.4, 1.93, 8.52], [-5.4, 0.0, 10.45], [-7.2, 1.93, 10.45], [-7.2, 0.0, 12.38], [-5.4, 1.93, 12.37], [-5.4, 0.0, 14.29], [-7.2, 1.93, 14.33], [-7.17, 0.0, 16.22], [-5.36, 1.93, 16.21], [-1.8, 0.0, 6.59], [-3.6, 1.93, 6.59], [-3.6, 0.0, 8.52], [-1.8, 1.93, 8.52], [-1.8, 0.0, 10.45], [-3.6, 1.93, 10.45], [-3.59, 0.0, 12.38], [-1.79, 1.93, 12.37], [-1.79, 0.0, 14.31], [-3.59, 1.93, 14.3], [-3.58, 0.0, 16.16], [-1.83, 1.93, 16.27], [-9.0, 0.0, 6.59], [0.0, 1.93, 6.59], [0.0, 0.0, 8.52], [-9.0, 1.93, 8.52], [-9.0, 0.0, 10.45], [0.0, 1.93, 10.45], [0.0, 0.0, 12.38], [-9.0, 1.93, 12.38], [-9.01, 0.0, 14.32], [-0.02, 1.93, 14.34], [-0.03, 0.0, 16.26], [-9.01, 1.93, 16.22], [-3.07, 1.93, 31.82], [-5.83, 1.93, 31.82], [-7.16, 0.0, 30.43], [-4.46, 0.0, 30.36], [-5.81, 1.93, 28.81], [-3.12, 1.93, 28.81], [-4.47, 0.0, 27.32], [-7.16, 0.0, 27.32], [-3.11, 1.93, 25.81], [-5.81, 1.93, 25.81], [-7.16, 0.0, 24.3], [-4.46, 0.0, 24.3], [-5.78, 1.93, 22.89], [-3.08, 1.93, 22.61], [-4.29, 0.0, 21.24], [-7.18, 0.0, 21.42], [-3.14, 1.93, 19.2], [-5.7, 1.93, 20.13], [-7.16, 1.93, 18.04], [-5.19, 0.0, 18.24], [-8.47, 1.93, 31.82], [-0.43, 1.93, 31.82], [-1.76, 0.0, 30.43], [-9.86, 0.0, 30.36], [-0.41, 1.93, 28.81], [-8.52, 1.93, 28.81], [-9.86, 0.0, 27.32], [-1.76, 0.0, 27.32], [-8.51, 1.93, 25.81], [-0.42, 1.93, 25.81], [-1.76, 0.0, 24.3], [-9.86, 0.0, 24.3], [-0.45, 1.93, 22.61], [-8.51, 1.93, 22.92], [-9.93, 0.0, 21.42], [-1.67, 0.0, 20.79], [-8.75, 1.93, 20.14], [-0.26, 1.93, 18.61], [-1.9, 0.0, 18.06], [-8.99, 0.0, 18.23]], "largest_force_eV_per_A": 0.058}, "notes_on_the_results": {"warnings": ["The joined cell has rearranged, moving an atom of Cu in CuAu₃ by 1.9 Å, and another search could end elsewhere."]}, "run_times": ["structure search with the learned potential PET-MAD and D3 (76 atoms): 214 s on 16 vCPUs (AMD EPYC).", "r²SCAN+rVV10 relaxation of a slab in our DFT code, 7 runs (36 to 76 atoms): 45 to 857 s each on 16 vCPUs (AMD EPYC, Intel Xeon).", "r²SCAN+rVV10 single point of a slab in our DFT code, 3 runs (76 atoms): 231 to 451 s each on 60 vCPUs (AMD EPYC, Intel Xeon).", "r²SCAN+rVV10 single point of a slab in our DFT code, 4 runs (36 to 40 atoms): 39 to 85 s each on 16 vCPUs (AMD EPYC, Intel Xeon)."]}